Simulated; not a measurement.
{"formula": "Ba2RuNbO6", "space_group": "Fm-3m", "property": "magnetic ground state among collinear orders", "method": {"name": "r²SCAN", "program": "dft", "known_error": "On oxides and halides that come out as metals without a U in our tests, it told rightly whether a magnet has a net moment or is an antiferromagnet in 25 of 44, and gave moments to 32 of 38 that have no magnetic order. Its competing phases and elements may have used any of our builds. Put on one zero, their energies agreed within 0.13 meV per atom in nine of ten, but about one magnetic run in fifty ended in another state."}, "notes": ["The moments are spins alone, and a site's is that within a sphere whose radius is about 0.4 of its atom's shortest bond. That holds only a third to three quarters of a 4d or 5d ion's spin.", "Without a U, r²SCAN can turn an insulating oxide or halide with moments into a metal.", "r²SCAN can give a metal moments that are too large, or that the real one lacks, and can choose the wrong order."], "caution": "Some of these results are doubtful; see the notes after them.", "values": {"magnetic_order": "ferromagnetic", "kind_of_order_is_decided_in_this_method": true, "net_moment_μB_per_formula_unit": 1.0, "magnetisation_T": 0.088, "site_moments_μB": {"Ru": 0.63, "Nb": -0.05, "O": 0.05}, "spin_polarisation_at_fermi_level_percent": -100, "whole_band_gap_of_the_insulating_spin_eV": 1.85, "list_of_orders": [{"order": "parallel spins", "energy_meV_per_magnetic_atom": 0}, {"order": "spins opposed in 1/4 of the Ru–Ru pairs at 5.73 Å", "energy_meV_per_magnetic_atom": 28}, {"order": "spins opposed in half of the Ru–Ru pairs at 5.73 Å", "energy_meV_per_magnetic_atom": 54}, {"order": "spins opposed in 2/3 of the Ru–Ru pairs at 5.73 Å (0.4 μB on Ru)", "energy_meV_per_magnetic_atom": 78}]}, "structure": {"cell": {"a": 8.103}, "sites": [["Ba", "8c", 0.25, 0.25, 0.25], ["Ru", "4a", 0, 0, 0], ["Nb", "4b", 0.5, 0.5, 0.5], ["O", "24e", 0.2532, 0, 0]], "relaxed_in": "r²SCAN", "starting_structure": "a calculated one from the Alexandria database"}, "ground_state": {"method": "r²SCAN", "program": "dft", "energy_above_hull_meV_per_atom": 11}, "notes_on_the_results": {"notes": ["By their coarse meshes of k-points, the list's energies can be several meV off.", "The polarisation is averaged over about 0.1 eV, and is negative since it favours the minority spin.", "This is the lowest state found from 15 collinear starts. The list's distances and energies, per Ru, are from rougher runs with fewer k-points, on the structure relaxed from parallel spins. With the two compared states relaxed and with the full k-points, the best other state of short period (spins opposed in half of the pairs at 5.73 Å) lies 40 meV per Ru higher. An order that turns over less often, as with two layers up and two down, or unevenly, as with one spin in four, lies closer to parallel spins, at +24 meV per Ru with the full k-points, but isn't counted as the best other state. The list leaves out the state without moments, which lies at +115.", "The Ru ions lie on a symmetry axis and, by a rough count from the net moment, may have their d level partly filled. Uniform strains that split it led to no clearly lower state, but no run started from a Jahn–Teller distortion that alternates from ion to ion. So r²SCAN could have missed a gap that needs such a distortion, or an order of the orbitals or charges.", "It is a half-metal, with its gap in the majority spin.", "The ground state leaves out spin–orbit coupling, which is strong on Ru, and can change or remove the moments, and with them the order and any gap."]}}